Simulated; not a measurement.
{"formula": "Ti5Se8", "space_group": "C2/m", "property": "band gap", "method": {"name": "HSE06, without phonons or spin–orbit coupling", "program": "dft", "known_error": "In our tests on 44 magnetic insulators of 3d metals, HSE06 missed the measured gap, mostly an edge of absorption, by 0.7 eV on average, and was usually too wide."}, "notes": ["Whether the gap is direct is judged in the zone of the magnetic cell, which is twice as large as the crystal's primitive cell and folds its bands.", "HSE06 can hold up moments and open a false gap in a compound that is really a metal, as many with one d electron or a mixed valence are.", "The remaining notes are on the crystal's structure and ground state.", "Without a U, r²SCAN can turn an insulating sulfide or selenide with moments into a metal, as r²SCAN did GaV₄S₈ in our tests, though most such metals had no gap in HSE06 either.", "r²SCAN can give a metal moments that are too large, or that the real one lacks, and can choose the wrong order."], "caution": "Some of these results are doubtful; see the notes after them.", "structure": {"cell": {"a": 11.985, "b": 7.278, "c": 8.583, "beta": 133.26}, "sites": [["Ti", "2a", 0, 0, 0], ["Ti", "4h", 0, 0.2788, 0.5], ["Ti", "4i", 0.2522, 0, 0.0124], ["Se", "4i", 0.035, 0, 0.3329], ["Se", "4i", 0.4571, 0, 0.6769], ["Se", "8j", 0.2079, 0.2511, 0.1724]], "relaxed_in": "r²SCAN", "starting_structure": "a calculated one, made by putting other elements into a structure from the Materials Project or the Crystallography Open Database and relaxing it with the learned potential PET-OMat"}, "values": {"band_gap_eV": 0.37, "gap_type": "indirect", "least_direct_gap_eV": 0.48, "sizes_of_the_largest_moments_within_atomic_spheres_μB": {"Ti": 0.63}}, "ground_state": {"method": "r²SCAN", "program": "dft", "energy_above_hull_meV_per_atom": 0, "band_gap_eV": 0.0, "magnetic_order": "antiferromagnetic"}, "notes_on_the_results": {"notes": ["HSE06's run for the gap ends with other moments than the ground state's: the moment on one Ti goes from 0.14 to 0.63 μB."]}, "run_times": {"this_property": ["HSE06 single point with band energies, 2 runs (26 atoms, 24 k-points, spin-polarised): 2.6 min (bands at 10 k-points) and 2.8 min (bands at 7 k-points) on 32 vCPUs (AMD EPYC).", "PBEsol+U single point, 6 runs (26 atoms, 6 k-points, spin-polarised): 16 to 32 s each on 4 vCPUs (AMD EPYC), summing to 2.5 min.", "PBEsol+U search for the lowest filling of the orbitals (26 atoms, 6 k-points, spin-polarised, light settings): 4.1 min on 4 vCPUs (AMD EPYC).", "HSE06 single point with band energies (26 atoms, 24 k-points, bands at 10 k-points, spin-polarised): 52 min on 32 vCPUs (AMD EPYC).", "Together these used 31 vCPU-hours."]}}